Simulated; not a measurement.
{"formula": "La2BiO5", "space_group": "C2", "property": "spin–orbit splittings at the band edges", "method": {"name": "r²SCAN with spin–orbit coupling", "program": "dft", "known_error": "In our tests on 11 semiconductors with no atom heavier than tellurium, r²SCAN's split-off energies were typically 5% under the measured ones (in Carrier and Wei, arXiv:cond-mat/0403409), while its gaps are usually too narrow, and its spin splittings have had only one test against measurement (Sakano et al., arXiv:1205.3005)."}, "notes": ["The bands, and so the gap, were made self-consistent with spin–orbit coupling, with no atom moved.", "Coordinates of k are in the reciprocal axes of the conventional cell.", "The remaining notes are on the crystal's structure and ground state.", "The gap in r²SCAN is typically 20 to 30% too narrow, by our tests."], "values": {"r²SCAN_gap_without_the_coupling_eV": 1.3, "r²SCAN_gap_with_the_coupling_eV": 1.31, "valence_top_at": "near k = (0.44, 0.98, −0.38)", "conduction_bottom_at": "zone-boundary point k = (0, 1, 0)", "valence_spin_splitting_meV": 66, "conduction_spin_splitting_meV": 0, "conduction_spin_splitting_coefficient_α_eV_Å": 0.07}, "structure": {"cell": {"a": 5.684, "b": 17.007, "c": 5.613, "beta": 93.78}, "sites": [["La", "2a", 0, 0, 0], ["La", "2a", 0, 0.3247, 0], ["La", "2a", 0, 0.6618, 0], ["La", "2b", 0, 0.1633, 0.5], ["Bi", "2b", 0, 0.5115, 0.5], ["Bi", "2b", 0, 0.8074, 0.5], ["O", "4c", 0.1604, 0.4259, 0.7336], ["O", "4c", 0.2351, 0.7451, 0.2615], ["O", "4c", 0.2383, 0.585, 0.7373], ["O", "4c", 0.248, 0.5518, 0.2616], ["O", "4c", 0.2495, 0.2531, 0.2448]], "relaxed_in": "r²SCAN", "starting_structure": "a calculated one from the Materials Project"}, "ground_state": {"method": "r²SCAN", "program": "dft", "energy_above_hull_meV_per_atom": 109, "magnetic_order": "none"}, "notes_on_the_results": {"notes": ["Without the coupling, neither edge is a threefold level that lies clear of the other bands, so no split-off energy is given.", "Spins at the valence edge: the band's two branches lie 66 meV apart, with their spins along [3 0 2]. The edge is a valley away from the k-points at which time reversal makes them meet, so it has no linear coefficient. Of such points the band comes nearest to the edge at the zone-boundary point k = (0.5, 0.5, −0.5), 43 meV lower, near which its branches part by 2αk, with α of 0.22 eV Å roughly along [3 −1 −3], 0.10 roughly along [1 0 1], and next to nothing at right angles to both.", "Spins at the conduction edge: the band's two branches lie within 1 meV of each other. Near the zone-boundary point k = (0, 1, 0) they part by 2αk, with a linear coefficient α of 0.07 eV Å roughly along [2 0 −3], under 0.05 roughly along [3 0 2], and next to nothing at right angles to both. The spins circle round the point at right angles to k, in Rashba's pattern. Their component along any one axis makes up at most 79% of their squared length, with each direction of k weighted by its splitting squared. Rashba's pattern makes up 86% of the spins' squared length, with the same weights.", "The remaining notes are on the crystal's structure and ground state.", "The crystal's relaxation began in space group P1 with 16 atoms in the primitive cell, and ended within 0.03 Å of the higher symmetry of space group C2."]}, "run_times": {"this_property": ["r²SCAN+SOC single point with band energies (16 atoms, 36 k-points, with a search for the band edges over many further k-points): 1.7 min on 16 vCPUs (AMD EPYC)."]}}